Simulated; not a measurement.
{"material": "amorphous Ge₀.₈B₀.₂O₁.₉ on GaN", "family": "amorphous insulators on GaN and silicon carbide", "design": {"channel": "GaN", "host": "Ge", "guest": "B", "share": 0.2, "nitrogen": 0}, "what": "one cell of amorphous Ge₀.₈B₀.₂O₁.₉", "formula": "B8Ge32O76", "method": "Quenched from the melt with the learned potential PET-MAD, which also gave the vibrations, and relaxed with its cell in r²SCAN (our DFT code). The gap with vibrations is from one snapshot, so its difference from the gap at rest is noisy. A gap is at Γ. It passes over one filled level for every 20 anions, and up to as many empty ones that are spread over fewer than ten atoms. The optical permittivity is from r²SCAN in VASP.", "check_against_measurements": {"summary": "Barriers for holes were compared with 18 photoemission values from three groups, mostly of simple oxides on GaN. A change of insulator within one group's values was 0.63 eV off, against 1.03 eV for predicting no change, but among the metal oxides alone it was hardly better than predicting no change. Barriers for electrons failed the same check (1.6 eV off, no better than no change), and oxynitrides, the interface's own dipole and the other properties are unchecked.", "properties": {"barrier for holes": {"bar": "missed, with an error in a change of 0.63 eV, where 0.5 was allowed and predicting no change gives 1.03", "least_change_taken_as_resolved": "0.65 eV"}}, "failed": {"barrier for electrons": "an error in a change of 1.63 eV, against a bar of 0.50 and 1.60 for predicting no change"}}, "known_limit": "Against 12 measured cases on GaN and SiC, ten of this method's conduction edges were within about 0.8 eV, as often high as low. MgO's was about 3 eV too low, and that of an oxide of Al and Ti 1.5 eV too high. So a change in the barrier for electrons between insulators was no better than predicting none.", "caveats": ["By our own rule, a cell is partly crystallised if its cations' strongest Bragg peak is over half a perfect crystal's. Glassy ones have 0.15 to 0.4 of it, and some lie between.", "The hybrid's gaps of these glasses can miss those of real films by about 2 eV either way. Silica's is 9.9 eV against a measured 8.9 (Afanas'ev and Stesmans, 2000), and MgO's barriers on GaN are 2.3 eV for holes and 0.1 for electrons, against a measured 1.2 and 2.8 (Supardan and colleagues, 2019)."], "quench_ps": 14.4, "partly_crystallised": false, "density_g_cm3": 3.283, "optical_permittivity_zz": 2.43, "gap_ev": {"r2scan": 3.628, "hse06": 4.857, "dielectric_dependent_pbe0": 7.363, "dielectric_dependent_pbe0_with_vibrations": 6.976}, "cations": {"B": {"anions_around": 3.0, "median_bond_angstrom": 1.369}, "Ge": {"anions_around": 4.094, "median_bond_angstrom": 1.75}}, "largest_force_left_ev_angstrom": 0.033, "structure_from_learned_potential": {"lattice_angstrom": [[12.185, 0.0, 0.0], [0.0, 12.185, 0.0], [0.0, 0.0, 12.185]], "sites_fractional": [["O", 0.4374, 0.235, 0.1891], ["O", 0.9813, 0.9283, 0.7152], ["O", 0.7399, 0.7164, 0.5978], ["O", 0.5135, 0.0307, 0.4513], ["Ge", 0.7102, 0.8797, 0.0535], ["Ge", 0.2917, 0.6972, 0.4165], ["B", 0.8954, 0.2854, 0.611], ["Ge", 0.2054, 0.3228, 0.0566], ["O", 0.6175, 0.159, 0.6207], ["O", 0.9951, 0.3234, 0.6525], ["O", 0.0757, 0.5346, 0.054], ["Ge", 0.7214, 0.0332, 0.8572], ["O", 0.162, 0.9367, 0.2585], ["O", 0.5809, 0.3309, 0.7867], ["B", 0.8845, 0.9386, 0.7662], ["Ge", 0.5921, 0.9601, 0.3556], ["B", 0.4974, 0.6319, 0.4543], ["O", 0.3627, 0.7445, 0.7031], ["O", 0.9766, 0.6965, 0.786], ["Ge", 0.7025, 0.7342, 0.4604], ["O", 0.381, 0.9127, 0.865], ["Ge", 0.5375, 0.3343, 0.1628], ["O", 0.8836, 0.2448, 0.5082], ["Ge", 0.7608, 0.5976, 0.6778], ["O", 0.4126, 0.6302, 0.3805], ["O", 0.4515, 0.5307, 0.7682], ["Ge", 0.1093, 0.3421, 0.5671], ["O", 0.3101, 0.9639, 0.6514], ["O", 0.5165, 0.3677, 0.0221], ["O", 0.8072, 0.2949, 0.683], ["O", 0.1657, 0.8257, 0.7826], ["O", 0.9517, 0.7354, 0.9875], ["O", 0.1211, 0.573, 0.6757], ["Ge", 0.2628, 0.9308, 0.5206], ["O", 0.2143, 0.6396, 0.5227], ["O", 0.8716, 0.4373, 0.0381], ["O", 0.383, 0.0287, 0.1074], ["O", 0.0469, 0.7762, 0.1479], ["O", 0.1057, 0.4753, 0.5067], ["Ge", 0.0473, 0.801, 0.7055], ["Ge", 0.677, 0.2477, 0.7148], ["Ge", 0.5185, 0.8735, 0.8804], ["O", 0.6092, 0.9561, 0.811], ["Ge", 0.5913, 0.5598, 0.1298], ["O", 0.7278, 0.3305, 0.9646], ["O", 0.539, 0.737, 0.8457], ["O", 0.2856, 0.3599, 0.3966], ["O", 0.4867, 0.6137, 0.0496], ["Ge", 0.3439, 0.3275, 0.5241], ["O", 0.2426, 0.6106, 0.1078], ["Ge", 0.3007, 0.8634, 0.753], ["Ge", 0.9931, 0.5555, 0.7392], ["Ge", 0.4469, 0.9071, 0.1364], ["O", 0.7566, 0.8621, 0.1867], ["O", 0.2853, 0.2133, 0.0099], ["O", 0.0262, 0.7963, 0.3903], ["O", 0.6631, 0.8702, 0.4411], ["O", 0.664, 0.2702, 0.1842], ["Ge", 0.1468, 0.0572, 0.3359], ["B", 0.1881, 0.5305, 0.0513], ["O", 0.8297, 0.858, 0.8216], ["Ge", 0.0017, 0.4305, 0.9854], ["O", 0.131, 0.8727, 0.5449], ["Ge", 0.7756, 0.7208, 0.2267], ["O", 0.731, 0.7599, 0.9821], ["O", 0.2174, 0.3685, 0.1916], ["O", 0.5188, 0.1611, 0.9711], ["O", 0.5093, 0.8871, 0.2621], ["Ge", 0.9616, 0.2183, 0.3844], ["O", 0.5382, 0.4637, 0.2241], ["O", 0.3234, 0.6758, 0.9117], ["O", 0.2438, 0.4496, 0.9946], ["Ge", 0.5137, 0.5087, 0.6406], ["Ge", 0.1754, 0.3007, 0.3145], ["O", 0.8408, 0.2057, 0.3019], ["O", 0.2421, 0.0463, 0.4448], ["B", 0.1459, 0.5617, 0.5649], ["O", 0.2034, 0.1661, 0.2645], ["O", 0.6153, 0.2412, 0.4061], ["O", 0.6018, 0.6419, 0.417], ["O", 0.7509, 0.0042, 0.9958], ["Ge", 0.3568, 0.671, 0.0519], ["B", 0.7626, 0.4223, 0.0176], ["Ge", 0.702, 0.1927, 0.2995], ["B", 0.0522, 0.8055, 0.4974], ["Ge", 0.1094, 0.8049, 0.2719], ["Ge", 0.4077, 0.1643, 0.0657], ["O", 0.6963, 0.507, 0.0511], ["O", 0.2138, 0.7107, 0.2986], ["O", 0.4773, 0.6253, 0.5646], ["O", 0.5561, 0.8895, 0.0295], ["Ge", 0.5386, 0.1635, 0.5], ["O", 0.6574, 0.5014, 0.6504], ["O", 0.886, 0.5338, 0.6457], ["Ge", 0.4193, 0.6631, 0.807], ["O", 0.0695, 0.3053, 0.0075], ["O", 0.685, 0.1705, 0.8417], ["O", 0.6446, 0.6728, 0.1982], ["O", 0.774, 0.6253, 0.8193], ["O", 0.0089, 0.079, 0.3686], ["B", 0.9617, 0.7221, 0.0987], ["O", 0.9986, 0.7478, 0.5777], ["O", 0.1083, 0.2425, 0.4657], ["O", 0.3562, 0.8026, 0.1099], ["O", 0.9953, 0.4642, 0.8455], ["Ge", 0.5936, 0.2845, 0.9279], ["O", 0.4034, 0.1982, 0.525], ["O", 0.6665, 0.0533, 0.2765], ["Ge", 0.8446, 0.731, 0.8899], ["O", 0.8074, 0.7109, 0.3656], ["O", 0.3396, 0.8268, 0.4594], ["O", 0.8855, 0.664, 0.1583], ["O", 0.0292, 0.3177, 0.2995], ["O", 0.8327, 0.0382, 0.7667], ["O", 0.2415, 0.3384, 0.6264], ["O", 0.4632, 0.4008, 0.5632]]}, "structure_after_r2scan": {"lattice_angstrom": [[12.078, -0.156, -0.363], [-0.156, 12.625, 0.077], [-0.363, 0.077, 12.043]], "sites_fractional": [["O", 0.4402, 0.2289, 0.1825], ["O", 0.967, 0.9173, 0.7118], ["O", 0.7253, 0.7215, 0.6044], ["O", 0.5209, 0.035, 0.4512], ["Ge", 0.7128, 0.8738, 0.0595], ["Ge", 0.2703, 0.7004, 0.4095], ["B", 0.9024, 0.2921, 0.6229], ["Ge", 0.2137, 0.3217, 0.0412], ["O", 0.6353, 0.1539, 0.6258], ["O", 0.0015, 0.3433, 0.6604], ["O", 0.0937, 0.5264, 0.0577], ["Ge", 0.7257, 0.0322, 0.8667], ["O", 0.1434, 0.9445, 0.2522], ["O", 0.5898, 0.3194, 0.786], ["B", 0.8803, 0.9289, 0.7744], ["Ge", 0.603, 0.9731, 0.3581], ["B", 0.4803, 0.6548, 0.4526], ["O", 0.3519, 0.7395, 0.6947], ["O", 0.9716, 0.6945, 0.7802], ["Ge", 0.6923, 0.7562, 0.4658], ["O", 0.3797, 0.9041, 0.8604], ["Ge", 0.5374, 0.3314, 0.1593], ["O", 0.8865, 0.2439, 0.5235], ["Ge", 0.7527, 0.6006, 0.6741], ["O", 0.3872, 0.63, 0.385], ["O", 0.4517, 0.5365, 0.7634], ["Ge", 0.1166, 0.3417, 0.5773], ["O", 0.3095, 0.9548, 0.6453], ["O", 0.5186, 0.3613, 0.0147], ["O", 0.8182, 0.2987, 0.6972], ["O", 0.1601, 0.8239, 0.7739], ["O", 0.938, 0.69, 0.9909], ["O", 0.1139, 0.5729, 0.6707], ["Ge", 0.2572, 0.9286, 0.5106], ["O", 0.1887, 0.6475, 0.5125], ["O", 0.882, 0.4381, 0.046], ["O", 0.3855, 0.0246, 0.0908], ["O", 0.0288, 0.7887, 0.1326], ["O", 0.1223, 0.4671, 0.5076], ["Ge", 0.0337, 0.7975, 0.701], ["Ge", 0.6905, 0.2424, 0.7243], ["Ge", 0.5193, 0.8725, 0.8753], ["O", 0.6086, 0.9601, 0.8137], ["Ge", 0.5979, 0.5508, 0.125], ["O", 0.7344, 0.3289, 0.9745], ["O", 0.5402, 0.7432, 0.8363], ["O", 0.2881, 0.3394, 0.3979], ["O", 0.4996, 0.6148, 0.0384], ["Ge", 0.3483, 0.3171, 0.5309], ["O", 0.2666, 0.6011, 0.1098], ["Ge", 0.2958, 0.8549, 0.7447], ["Ge", 0.9893, 0.56, 0.7355], ["Ge", 0.4509, 0.9089, 0.1299], ["O", 0.7532, 0.8516, 0.1979], ["O", 0.287, 0.2132, 0.9977], ["O", 0.0056, 0.8008, 0.3754], ["O", 0.6885, 0.893, 0.4439], ["O", 0.6667, 0.2769, 0.1901], ["Ge", 0.1399, 0.0593, 0.3329], ["B", 0.2065, 0.5236, 0.0525], ["O", 0.8317, 0.8516, 0.8371], ["Ge", 0.0064, 0.4343, 0.9848], ["O", 0.1193, 0.8835, 0.5248], ["Ge", 0.7753, 0.7159, 0.2412], ["O", 0.7283, 0.7567, 0.9911], ["O", 0.2264, 0.3589, 0.1808], ["O", 0.5237, 0.1603, 0.9698], ["O", 0.5177, 0.9011, 0.2599], ["Ge", 0.9716, 0.2188, 0.4041], ["O", 0.5347, 0.4583, 0.2145], ["O", 0.3281, 0.675, 0.9058], ["O", 0.2577, 0.4481, 0.9917], ["Ge", 0.509, 0.5116, 0.6359], ["Ge", 0.1829, 0.2937, 0.3], ["O", 0.8476, 0.2221, 0.3139], ["O", 0.2493, 0.0445, 0.4359], ["B", 0.1403, 0.5606, 0.5608], ["O", 0.1967, 0.162, 0.256], ["O", 0.6183, 0.2414, 0.4099], ["O", 0.5649, 0.709, 0.4078], ["O", 0.7578, 0.9954, 0.0065], ["Ge", 0.3705, 0.6704, 0.0477], ["B", 0.7705, 0.4206, 0.0244], ["Ge", 0.7082, 0.2008, 0.3075], ["B", 0.0387, 0.8129, 0.4844], ["Ge", 0.0913, 0.816, 0.2628], ["Ge", 0.4102, 0.1595, 0.057], ["O", 0.7045, 0.5021, 0.0531], ["O", 0.1925, 0.7209, 0.2859], ["O", 0.4856, 0.6297, 0.5633], ["O", 0.5588, 0.8876, 0.0277], ["Ge", 0.5476, 0.1621, 0.5046], ["O", 0.6529, 0.5009, 0.6474], ["O", 0.8754, 0.5416, 0.6402], ["Ge", 0.4196, 0.6639, 0.8], ["O", 0.0731, 0.3112, 0.992], ["O", 0.701, 0.167, 0.8535], ["O", 0.6498, 0.6523, 0.2092], ["O", 0.7609, 0.6248, 0.8178], ["O", 0.007, 0.0841, 0.3722], ["B", 0.951, 0.7126, 0.1018], ["O", 0.99, 0.7549, 0.566], ["O", 0.1019, 0.2296, 0.4973], ["O", 0.3684, 0.7971, 0.1071], ["O", 0.9866, 0.4751, 0.8466], ["Ge", 0.5993, 0.281, 0.9306], ["O", 0.4169, 0.1976, 0.5401], ["O", 0.6764, 0.0652, 0.2807], ["Ge", 0.8311, 0.7236, 0.8952], ["O", 0.7945, 0.708, 0.3848], ["O", 0.3261, 0.8243, 0.4539], ["O", 0.887, 0.6643, 0.1795], ["O", 0.0417, 0.3139, 0.314], ["O", 0.8344, 0.0266, 0.7788], ["O", 0.2541, 0.3324, 0.6353], ["O", 0.4598, 0.407, 0.5564]]}, "run_times": ["r²SCAN and HSE06 on the channel's crystal in our DFT code (4 atoms): 11 s on 16 vCPUs (Intel Xeon).", "melt, quench and vibrations of the glass with PET-MAD, 6 runs (116 atoms): 2,607 to 2,742 s each on 4 vCPUs (AMD EPYC).", "r²SCAN relaxation of the glass in our DFT code, 6 runs (116 atoms): 144 to 982 s each on 16 vCPUs (AMD EPYC, Intel Xeon).", "levels of the glass in our DFT code, once with HSE06 and twice with dielectric-dependent PBE0, 6 runs (116 atoms): 396 to 903 s each on 16 vCPUs (AMD EPYC, Intel Xeon).", "melt and quench of the insulator on the channel with PET-MAD, 10 runs (293 atoms): 1,197 to 1,933 s each on 16 vCPUs (AMD EPYC).", "r²SCAN relaxation of the stack in our DFT code, 10 runs (383 atoms): 331 to 1,830 s each on 16 vCPUs (AMD EPYC, Intel Xeon)."]}